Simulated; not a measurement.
{"formula": "Bi2ZnZrO6", "space_group": "R3", "property": "point defect", "of": {"defect": "F on O's site", "site": ["O", "9b", 0.0974, 0.7345, 0.2766]}, "method": {"name": "HSE06 supercell at one k-point, with the atoms held where r²SCAN left them after a search in PBEsol, and corrected for its size", "program": "VASP 6.6.1, with our DFT code for the band gap and the permittivities, and pydefect 0.10.1 for the correction"}, "notes": ["The study in r²SCAN has these doubts. A charge more negative than −1 would be unusual for this defect, and isn't counted. Its last electrons may be trapped on the host's atoms beside it. Whether a charge more negative than +1 is stable isn't known, since that turns on an energy that this method can't give. The hybrid ran only on its structures, so a level beside a charge of −3 isn't settled here either.", "Only the nearest neighbours are listed, so longer bonds may be left out.", "In such a compound of Bi, HSE06's gap may be too wide as well as too narrow, and the levels' depths err with it.", "The remaining notes are on the crystal's structure and ground state.", "With spin–orbit coupling a gap in r²SCAN is usually too narrow, so it needn't be nearer the real one than the gap without."], "caution": "Some of these results are doubtful; see the notes after them.", "structure": {"cell": {"a": 5.761, "c": 14.417}, "sites": [["Bi", "3a", 0, 0, 0], ["Bi", "3a", 0, 0, 0.4999], ["Zn", "3a", 0, 0, 0.2215], ["Zr", "3a", 0, 0, 0.7154], ["O", "9b", 0.0991, 0.3549, 0.7763], ["O", "9b", 0.0974, 0.7345, 0.2766]], "relaxed_in": "r²SCAN", "starting_structure": "a calculated one from the Alexandria database"}, "values": {"host_band_gap_eV": 4.26, "stable_charges": [1], "further_charges_may_be_stable": true, "transition_levels": []}, "ground_state": {"method": "r²SCAN", "program": "our DFT code", "energy_above_hull_meV_per_atom": 74, "magnetic_order": "none"}, "notes_on_the_results": {"notes": ["Charges from +1 to −3 were calculated, in a supercell of 60 atoms whose images lie 10.0 Å apart. There, at one mean-value k-point, away from Γ, VASP relaxed 21 defect structures with PBEsol, and then, with r²SCAN, the best at each charge that the defect held. A relaxation stops, often at its first step in the second functional, once it is predicted to gain under 4 meV more in the first or 8 meV in the second, and that gain is counted. One that runs out of steps may have up to 50 meV left. The size correction (after Kumagai and Oba) uses a static permittivity of 26 to 39 by axis. Of two sites it is on the one that is lowest at a charge of +1, by 0.17 eV in PBEsol. Its other charges were started only there, and on another site its levels may differ.", "VASP then ran HSE06 on six of the defect's structures and on the perfect cell, with the atoms held. Those are the states that were stable in r²SCAN or might become so, and the hybrid hasn't tested any other charge. The valence-band top is the perfect cell's highest level, moved by r²SCAN's step from its k-point to the true top, and the gap of 4.3 eV is HSE06's by our DFT code. These values leave out spin–orbit coupling, which narrows the ground state's gap by 0.44 eV.", "As the Fermi level rises through the gap, the defect's charge seems to go from +1 to −3. (+1/−3) isn't settled, and came out 3.41 eV above the valence-band top and 0.84 eV below the conduction-band bottom. It takes more than one electron at once (negative U), and there the charge 0 lies 0.41 eV higher, −1 lies 0.14 eV higher and −2 lies 0.37 eV higher.", "Counting from the valence-band top, the study from r²SCAN's energies, in the same gap, has (+1/−3) at 3.39 eV. Not all of that study's levels are settled.", "At a charge of +1, it has 1 Zn at 2.15 Å, 1 Zr at 2.28 Å and 2 Bi at 2.59 to 2.67 Å, where O had 1 Zn at 2.04 Å, 1 Zr at 2.20 Å and 2 Bi at 2.25 to 2.54 Å. At a charge of −3, it has 1 Zn at 2.18 Å, 1 Zr at 2.40 Å, 1 O at 2.58 Å and 3 Bi at 2.69 to 2.86 Å, where O had 1 Zn at 2.04 Å, 1 Zr at 2.20 Å and 2 Bi at 2.25 to 2.54 Å (of which 1 Bi is now 3.15 Å away), and lies 1.1 Å off the site, and one Bi atom has moved 1.0 Å off its site.", "At a charge of −3 at least one starting structure didn't settle, or rearranged the whole cell, and is left out.", "The remaining notes are on the crystal's structure and ground state.", "Without spin–orbit coupling, a wide gap in r²SCAN of an oxide of Bi is typically within about 10% of the measured edge of absorption."], "on_the_method": {"known_error": "Twenty donors' levels were 0.13 eV from measured ones on average, but the eight deeper than 0.1 eV were 0.3 off and the worst 1.2."}}, "run_times": {"this_property": ["Our DFT code, r²SCAN single point (10 atoms, 4×4×4 k-mesh): 6 s on 4 vCPUs (AMD EPYC).", "Our DFT code, HSE06 single point with band energies (10 atoms, 50 k-points, bands at 2 k-points): 28 s on 16 vCPUs (Intel Xeon).", "Our DFT code, r²SCAN single point with band energies (10 atoms, 5×5×5 k-mesh, bands at 4 k-points): 9 s on 4 vCPUs (AMD EPYC).", "Our DFT code, r²SCAN DFPT Γ-point phonons, permittivity and Born charges with their ground state (10 atoms, 4×4×4 k-mesh, further k-points of its own for the field's response): 21 s on 16 vCPUs (AMD EPYC).", "pydefect, finite-size charge corrections, 33 runs: 2 to 4 s each on 4 vCPUs, summing to 84 s.", "Its runs, timed or not, include those on the perfect crystal, and the semilocal search for the defect's structures."]}}